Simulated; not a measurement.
{"formula": "BeCN2", "space_group": "I-42d", "property": "point defect", "of": {"defect": "Sc on Be's site"}, "method": {"name": "r²SCAN supercell at one k-point, searched from several starting structures in PBEsol, relaxed in VASP, given its energies by single points in our DFT code, corrected for its size, and set against HSE06's band edges", "program": "VASP 6.6.1 for the supercells' structures, with our DFT code for their energies, our DFT code for the band edges and the permittivity, and pydefect 0.10.1 for the correction", "known_error": "Twenty donors' levels were 0.15 eV from measured ones on average, but the seven deeper than 0.1 eV were 0.4 off and the worst 1.4; formation energies were 0.5 eV off for Schottky and Frenkel pairs, nearly all in halides, and a like calculation of neutral oxygen vacancies was 0.8 eV off. All those tests but the oxygen vacancies' had VASP's energies for the supercells, and not our DFT code's. The cells weren't relaxed again in our DFT code, which would usually change the energies only slightly. A capture's relaxation and emission peak are more sensitive to that."}, "notes": ["Charges from +1 to −3 were calculated, in a supercell of 128 atoms whose images lie 10.9 Å apart. There, at one mean-value k-point, away from Γ, VASP relaxed 19 defect structures with PBEsol, and then, with r²SCAN, the best at each charge that the defect held. A relaxation stops, often at its first step in the second functional, once it is predicted to gain under 4 meV more in the first or 8 meV in the second, and that gain is counted. One that runs out of steps may have up to 50 meV left. The size correction (after Kumagai and Oba) uses a static permittivity of 5.3 to 9.0 by axis.", "The remaining notes are on the crystal's structure and ground state.", "The gap in r²SCAN is typically 20 to 30% too narrow, by our tests."], "caution": "Some of these results are doubtful; see the notes after them.", "values": {"host_band_gap_eV": 5.8, "stable_charges": [1, -1, -2, -3], "transition_levels": [{"charges": "+1/-1", "above_valence_band_eV": 3.63, "below_conduction_band_eV": 2.17}, {"charges": "-1/-2", "above_valence_band_eV": 5.25, "below_conduction_band_eV": 0.55}, {"charges": "-2/-3", "above_valence_band_eV": 5.54, "below_conduction_band_eV": 0.27}], "formation_energy_with_fermi_level_at_valence_band_top_eV": {"+1": -0.73, "0": 3.02, "-1": 6.53, "-2": 11.78, "-3": 17.32}, "formation_energy_with_fermi_level_in_mid_gap_eV": 2.17, "growth_for_these_energies": {"chemical_potentials_from_elements_at_0_K_eV": {"Sc": -4.52, "Be": -1.98}, "in_equilibrium_with": ["elemental C", "solid Be₃N₂ from the Materials Project", "solid Sc₂(CN₂)₃ from the Materials Project"]}, "unpaired_electrons": {"+1": 0, "-1": 0, "-2": 1, "-3": 0}, "capture_of_a_carrier": {"charge_before": -1, "captures": "hole", "zero_phonon_line_eV": 3.51, "relaxation_energy_eV": 1.25, "mean_phonon_energy_meV": 104, "huang_rhys_factor": 12.0, "classical_barrier_to_nonradiative_capture_eV": 1.02, "emission_peak_if_radiative_eV": 2.26, "emission_width_at_300_K_eV": 0.87}}, "structure": {"cell": {"a": 7.723, "c": 5.052}, "sites": [["Be", "8d", 0.0525, 0.25, 0.125], ["C", "8d", 0.5625, 0.25, 0.125], ["N", "16e", 0.0708, 0.6977, 0.3977]], "relaxed_in": "r²SCAN", "starting_structure": "a guess, made by putting other elements into another crystal's structure, and relaxing or resizing it with learned potentials"}, "ground_state": {"method": "r²SCAN", "program": "our DFT code", "energy_above_hull_meV_per_atom": 61, "magnetic_order": "none"}, "notes_on_the_results": {"notes": ["Aligned by the mean electrostatic potential, HSE06's valence-band top lies 0.56 eV below r²SCAN's, and its conduction-band bottom 0.34 eV above r²SCAN's, whose gap is 4.90 eV with the supercell's settings. Unless it is said below, a deep level stays put while those edges move, so its depth changes by that edge's shift.", "The formation energies and levels are from single points in our DFT code with r²SCAN, at the same k-point, on the structures that VASP relaxed: the perfect cell's and the defect's at charges of +1, 0, −1, −2 and −3. The elements' energies are our DFT code's too, as the chemical potentials are. The structures, the spins, the orbitals that decide which states count and the relaxation that follows a capture are VASP's. So are r²SCAN's own gap and band edges above, and the energy by which the perfect crystal traps a carrier, which therefore compares only roughly with the energies here.", "The level (+1/−1) takes more than one electron at once (negative U), and there the charge 0 lies 0.12 eV higher.", "At a charge of +1, it has 4 N at 2.04 to 2.11 Å, where Be had 4 N at 1.72 to 1.78 Å. At a charge of −1, it has 4 N at 2.12 to 2.23 Å and 2 C at 2.20 to 2.57 Å, where Be had 4 N at 1.72 to 1.78 Å and 1 C at 2.45 Å (of which 1 N is now 2.66 Å away), and lies 0.9 Å off the site. At a charge of −2, with one unpaired electron and 79% of the atoms' spin on one Sc, one N and one C, it has 4 N at 2.14 to 2.23 Å and 2 C at 2.17 to 2.25 Å, where Be had 4 N at 1.72 to 1.78 Å (of which 1 N is now 2.78 Å away), and lies 0.9 Å off the site. At a charge of −3, it has 3 C at 2.10 to 2.61 Å, 4 N at 2.15 to 2.27 Å and 1 Be at 2.69 Å, where Be had 4 N at 1.72 to 1.78 Å and 1 C at 2.68 Å (of which 1 N is now 2.85 Å away), and lies 1.0 Å off the site, and one N atom has moved 0.7 Å away from the defect's site.", "By these energies the crystal can't form from N₂ at 1000 K and 1 bar (−1.03 eV for N), so the growth that needs the least of that gas is taken, whether or not it is the best.", "At a charge of −1 the defect can capture a hole from the valence-band top, which frees 3.51 eV. The atoms then move, by 1.8 amu^½ Å in mass-weighted distance, and give 1.25 eV to phonons, so the emission peaks at 2.26 eV. Of that relaxation, 0.23 eV is the correction for the cell's size, mostly for the ions' polarisation beyond it. The motion and its forces are only those within the cell. By the forces that set off that motion, the phonons' mean energy is 104 meV, and so the Huang–Rhys factor is 12. That makes the band 0.85 eV wide at half its height in the cold, and 0.87 eV at 300 K. The two states' parabolas cross 1.0 eV up, which is the classical barrier to capture without light. Any error in HSE06's gap passes into these energies. This capture is at the level (0/−1), 3.51 eV above the valence-band top and 2.29 eV below the conduction-band bottom. That isn't among the levels above, since the state at a charge of 0 misses being stable by 0.12 eV where it comes nearest. In that state, with one unpaired electron and 62% of the atoms' spin on one Sc and one C, it has 5 N at 2.09 to 2.41 Å and 2 C at 2.53 Å, where Be had 4 N at 1.72 to 1.78 Å and 1 C at 2.45 Å, and lies 0.7 Å off the site. Stiff modes rule the phonons' mean energy, so the Huang–Rhys factor is a lower bound. The hole is taken from its band's edge, though by this method it first traps itself in this crystal, by 0.51 eV, which would lower the zero-phonon line by as much. In our tests in GaN, this method's emission peaks were 0.15 to 0.9 eV too low.", "Where Sc has a partly filled d or f shell, its levels are less sure, since r²SCAN misplaces such a shell. That near the conduction-band bottom, and at so high a charge, (−2/−3) may not lie in the gap at all, given the error of the correction for the cell's size.", "With the Fermi level less than 0.73 eV above the valence-band top, or less than 0.03 eV below the conduction-band bottom, its energy is below zero, so it would form until it had pushed the Fermi level back. The supercell's shape and volume were held, and the strain around this Sc reaches its images, so the formation energies may be too high or too low.", "The size correction reaches 2.2 eV, so the energy at a charge of −3 is less sure. The level (−2/−3) lies inside r²SCAN's own conduction band, and would leave the gap if it moved with that edge to HSE06's. By this method, the last electron at a charge of −2 and −3 is bound hardly more deeply, if at all, than one that traps itself in the perfect crystal, which gains 1.07 eV with its self-interaction avoided. So it may belong or pass to the host, and those charges may not be stable. Only the nearest neighbours are listed, so longer bonds may be left out. HSE06 often makes so wide a gap too narrow, by a few tenths of an eV or, in the widest, by over 2 eV, so levels may lie further from one edge or both than is given, and one just inside the true gap may be missed. The edges' error also passes into the formation energies of charged states, and of those with a shallow or localised carrier.", "The remaining notes are on the crystal's structure and ground state.", "The crystal lies 61 meV per atom above another structure of this formula, one from our own calculations in space group Cmc2_1."]}, "run_times": {"this_property": ["Our DFT code, r²SCAN single point, 7 runs: from 6 s (16 atoms, 81 k-points) to 79 s (128 atoms, 1 k-point, spin-polarised, charged cell) on 4 vCPUs, summing to 4.5 min.", "Our DFT code, HSE06 single point with band energies (16 atoms, 45 k-points, bands at 3 k-points): 34 s on 16 vCPUs (AMD EPYC).", "Our DFT code, r²SCAN single point with band energies (16 atoms, 6×6×6 k-mesh, bands at 4 k-points): 9 s on 4 vCPUs (AMD EPYC).", "Our DFT code, r²SCAN DFPT Γ-point phonons, permittivity and Born charges with their ground state (16 atoms, 81 k-points, further k-points of its own for the field's response): 21 s on 16 vCPUs (AMD EPYC).", "pydefect, finite-size charge corrections, 21 runs: 2 to 3 s each on 4 vCPUs (AMD EPYC), summing to 55 s.", "Its runs, timed or not, include those on the perfect crystal, and any on an element, but not those behind its hull of competing phases."]}}